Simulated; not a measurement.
{"formula": "La2Pt3Sn5", "space_group": "Cmc2_1", "property": "plasma frequency and Fermi velocity", "method": {"name": "r²SCAN", "program": "The DFT code and BoltzTraP2 26.3.1", "known_error": "In our tests on 28 metals, its plasma frequencies missed the measured ones by 13% in the median and were mostly too high, most of all in the magnets Fe and FeSn, at 1.7 and 2.6 times the measured."}, "notes": ["BoltzTraP2 interpolated the bands from 1480 irreducible k-points. The sums over the Fermi surface are at 300 K, without spin–orbit coupling. The plasma frequency is Drude's, unscreened. All electrons are taken to have one mean free path λ, which isn't calculated. Correlations that make electrons heavier are left out.", "The remaining notes are on the crystal's structure and ground state.", "r²SCAN puts grey tin, the reference for Sn, about 0.1 eV per atom too far below white tin, the metal (against the real difference in Mehl et al., arXiv:2010.07168). So a metal's formation energy can be about 0.1 eV too high for each Sn atom, as our fit to measured intermetallics also finds, with a wide scatter. That changes its energy above the hull only where elemental Sn is a competing phase."], "values": {"plasma_frequency_eV": 1.75, "rms_fermi_velocity_1e5_m_per_s": 3.29, "resistivity_times_mean_free_path_1e-16_ohm_m2": 58.0, "lowest_plasma_frequency_eV": 1.38, "highest_plasma_frequency_eV": 1.96, "resistivity_times_mean_free_path_along_best_axis_1e-16_ohm_m2": 48.4, "resistivity_times_mean_free_path_along_worst_axis_1e-16_ohm_m2": 91.6}, "structure": {"cell": {"a": 4.633, "b": 26.778, "c": 7.433}, "sites": [["La", "4a", 0, 0.0238, 0], ["La", "4a", 0, 0.3276, 0.0124], ["Pt", "4a", 0, 0.1059, 0.7407], ["Pt", "4a", 0, 0.2778, 0.5341], ["Pt", "4a", 0, 0.4473, 0.7824], ["Sn", "4a", 0, 0.0971, 0.3692], ["Sn", "4a", 0, 0.2045, 0.8177], ["Sn", "4a", 0, 0.2114, 0.2355], ["Sn", "4a", 0, 0.3793, 0.4917], ["Sn", "4a", 0, 0.4508, 0.1621]], "relaxed_in": "r²SCAN", "starting_structure": "a calculated one from the Alexandria database"}, "ground_state": {"method": "r²SCAN", "program": "dft", "energy_above_hull_meV_per_atom": 30, "magnetic_order": "none"}, "notes_on_the_results": {"notes": ["The plasma frequency is 1.96 eV along c, 1.85 along a and 1.38 along b, with a root mean square of 1.75. On their own k-mesh, these sums have 0.25 states per eV and atom at the Fermi level.", "The resistivity times λ is 48.4 × 10⁻¹⁶ Ω m² along c, 49.7 along a and 91.6 along b, with a harmonic mean of 58.0."]}, "run_times": {"this_property": ["r²SCAN single point with band energies, 10 runs (20 atoms, 120 k-points): from 23 s (bands at 43 k-points) to 5.1 min (bands at 740 k-points) on 16 vCPUs, summing to 21 min.", "BoltzTraP2, band interpolation and Boltzmann transport, 5 runs (20 atoms, 9 bands): from 2 s (43 irreducible k-points) to 13 s (1,480 irreducible k-points) on 4 vCPUs (Intel Xeon), summing to 24 s.", "Together these used 5.6 vCPU-hours."]}}